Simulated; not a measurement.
{"film": "amorphous In–Ga–Zn oxide (In:Ga:Zn = 1:3:6)", "defect": "an added H₂ molecule", "series": "H₂ molecules in amorphous In–Ga–Zn oxide (In:Ga:Zn = 1:3:6), from site to site", "method": "Plane-wave PAW DFT in our DFT code, at the one k-point (¼, ¼, ¼) and at the film's own fixed lattice. r²SCAN found the structures, with the middle of a smooth cutoff at 330 eV in the searches and then at 540 eV. HSE06, DD-PBE0 and HISS are single points at those structures, at 510 eV. DD-PBE0 has 1/ε∞ = 0.288 of exact exchange, by the film's calculated ε∞, and HISS is a double range-separated hybrid. An even number of electrons was relaxed without spin, and then tested for a lower magnetic state in r²SCAN, but in the hybrids only at saddles with a narrow gap. \"HSE06, relaxed\" is no single point, but has each structure converged again in HSE06. At each charge DFT relaxed starting structures about the site, and for a full shell that stayed there a learned potential proposed more. The lowest form at the site was taken, which needn't be the lowest in the cell. Where hops were searched, it then settled, step by step, into any lower minimum that it reaches with its electrons kept, either over less than 0.2 eV or, if that minimum is no hop away, by a way no higher than its lowest hop. Values are for the settled form unless they say otherwise. Only intact H₂ was searched, and a split pair may lie lower. Its turning is treated as a harmonic vibration, which is crude in a wide void. A formation energy has the Fermi level at the conduction edge, counts O from ½O₂ and H from ½H₂ at rest, and has Kumagai and Oba's correction for a charge's images. A level (q/q′) is the Fermi level at which those charges tie. Levels are counted from the same method's conduction edge in the perfect cell, with its atoms at rest, so a negative one is in the gap and a positive one in the band. That edge is at Γ, from a 2×2×2 mesh. Electrons that spread over more than a quarter of the atoms are the band's, and give no value. Atoms' shares and charges, lengths and harmonic wavenumbers are r²SCAN's. A free energy adds the ideal gas and three modes for each atom that comes or goes, and no other change in the film's vibrations or edges. To see whether the glass itself had relaxed, each full shell's form was undone, with any missing O put back in the best of up to 25 holes. A form one hop away wasn't, and may include such a gain. It's the end of one of the lowest few hops, and others may end lower. In, Ga and Zn count as bonded to O within 2.65, 2.35 and 2.5 Å, and to H within 2.45, 2.2 and 2.25. A bond to O is broken or made if it passes that by 0.15 Å on both sides. Coordinates are in Å from the O, the vacant site, the H or the middle of two H.", "film's_making": "The film is modelled by 8 cubic, periodic and stoichiometric cells of 154 atoms, with no surface and no hydrogen of their own. A learned potential cooled each from a melt, at 10 K/ps from 1,900 to 700 K, at no pressure. r²SCAN relaxed the cells to zero pressure, though a cube keeps a shear stress of about 1 GPa, and aged them: it put a vacancy (neutral, and +2) or a proton at each O, or a hydride beside each metal atom, relaxed, undid that and relaxed again, and kept any form that was over 0.04 eV lower with no O–O or metal–metal bond. A wider search can still find lower ones. A sputtered or ALD film isn't made so, and its structure may differ.", "known_errors": "At 34 sites r²SCAN's search was repeated with twice the effort and another seed. Of their 60 forms, 49 kept their energy within 0.05 eV. Seven came out lower, by up to 0.4 eV (about 30% of r²SCAN's gap), and four higher, by up to 0.75. Forms in five compositions were relaxed again in cells eight times as large, in r²SCAN at the lower cutoff and with no new search. Some bare vacancies then gave their electrons to the band, and fell by 0.4 to 1.5 eV (30% of r²SCAN's gap or more), so the small cell can hold forms that a film wouldn't. They were all three neutral ones whose filled level lay within 0.3 eV of the conduction edge, three of 13 from there to 0.7, and seven of nine at +1 within 0.6, but none of 13 deeper forms. With electrons kept at the defect, 39 levels moved by 0.05 eV (root mean square; 4% of that gap), and 81 formation energies by 0.06, but 20 others, in which more than five atoms move over 0.5 Å, by 0.18 (15%). At the same structures, 16 r²SCAN levels differed in VASP by 0.04 eV, and 40 formation energies by 0.07 (root mean squares; 3 and 5% of the gap). From each method's conduction edge, 29 levels lay on average 0.57 eV higher in r²SCAN than in the RPA with G₀W₀'s edge, and 0.40 higher in HSE06 (19 and 14% of G₀W₀'s gap). DD-PBE0's and HISS's differed from the RPA's by 2 and 5% of it (root mean squares), though their gaps are 17% wider.", "lab_check": "We found no measured energy of H₂ in such a film, so that is unchecked. In crystalline ZnO, r²SCAN's harmonic H–H stretch was 1.4% under the one that measured lines imply.", "cell": {"atoms": "In7 Ga21 Zn42 O84", "side_Å": 12.36, "film's_density_g/cm³": 5.44}, "site": "cell 5, site 142, an O that was chosen beside its cell's widest void", "cell's_gap_eV": {"r²SCAN": 1.35, "HSE06": 2.53, "DD-PBE0": 3.6, "HISS": 3.42, "HSE06, relaxed": 2.58}, "charges": [{"charge": "0", "starting_structures": "33, of which 5 went to another place or bonding", "hydrogen_is": "one H on metal and a hydroxyl", "hydrogen": [{"nearest_O_Å": 1.005, "next_O_Å": 2.85, "between_those_O_Å": 2.99, "nearest_O's_metals": "Ga at 1.89 Å (4 O), Zn at 2.14 Å (5 O), In at 2.27 Å (5 O)", "other_H_Å": 1.286, "Bader_charge_e": 0.56}, {"nearest_O_Å": 2.276, "its_metals": "Zn at 1.68 Å (4 O), Zn at 1.80 Å (3 O)", "other_H_Å": 1.286, "Bader_charge_e": -0.47}], "from_the_chosen_site_Å": 3.61, "film's_change": {"furthest_move": "Zn by 1.09 Å", "move_over_0.5_Å": "1 Zn", "bonds_broken": "2 Zn–O"}, "atoms_within_3.5_Å_xyz": "H 0.10 -0.58 -0.25; H -0.10 0.58 0.25; O 0.29 -1.38 -0.83; Zn 1.42 1.54 0.19; Zn -1.30 1.76 0.41; Ga -0.64 -1.00 -2.43; O 2.92 0.40 -0.27; O 0.46 2.50 1.57; Zn -0.33 -2.94 0.51; O -2.92 0.75 -0.39; O -2.05 -2.07 0.91; In 2.55 -1.56 -0.77; O -0.69 0.63 -3.15; Ga -3.12 -1.07 -0.12; O 1.75 2.35 -1.55; Zn 0.03 2.28 -2.47; O -1.38 2.83 -1.24; O -2.39 -1.54 -1.98", "H's_wavenumbers_cm⁻¹": [2920, 1549, 1178, 1082, 891, 522], "formation_energy_eV": {"r²SCAN": 0.13, "HSE06": 0.09, "DD-PBE0": 0.02, "HISS": -0.17, "HSE06, relaxed": 0.09}, "a_lower_form_one_hop_away": {"hop": "the proton moves to another O", "barrier_in_r²SCAN_eV": 0.93, "formation_energy_eV": {"r²SCAN": 0.05, "HSE06": 0.0, "DD-PBE0": -0.07, "HISS": -0.29, "HSE06, relaxed": 0.0}}, "to_add_for_a_free_energy_eV": {"for its H, against 0.05 bar of H₂": {"100 °C": 0.74, "250 °C": 0.98, "400 °C": 1.23}}}], "notes": ["At charge 0, it settled outside the places or the bonding that were searched, and the values are for where it went."], "note_on_the_runs": "A run of rough relaxations has up to four, with the time of all and the steps of the longest.", "run_times": ["rough r²SCAN relaxations of a search, in our DFT code, 11 runs (154 to 156 atoms): 53 to 508 s each on 8 vCPUs (AMD EPYC).", "relaxations with a learned potential, and not DFT (156 atoms): 7 s on one shared H100.", "r²SCAN relaxation and single point, in our DFT code, 2 runs (154 to 156 atoms): 109 to 123 s each on 8 vCPUs (AMD EPYC).", "single points in HSE06, DD-PBE0, HISS, with the search for lower states, in our DFT code, 2 runs (154 to 156 atoms): 40 to 50 s each on one H200.", "HSE06 relaxation and single point, in our DFT code, 2 runs (154 to 156 atoms): 19 to 20 s each on one H200.", "r²SCAN force constants by finite differences, in our DFT code (156 atoms): 381 s on 8 vCPUs (AMD EPYC).", "the molecule H₂ in each method, in our DFT code (2 atoms): 46 s on one H200.", "rough r²SCAN relaxations of a search, in our DFT code (154 atoms): 81 s on 4 vCPUs (Intel Xeon).", "r²SCAN relaxation and single point, in our DFT code (154 atoms): 11 s on one H200.", "single points in r²SCAN, HSE06, DD-PBE0, HISS, with the search for lower states, in our DFT code (154 atoms): 94 s on one H200.", "single points in HSE06, with the search for lower states, in our DFT code (154 atoms): 34 s on one H200."]}